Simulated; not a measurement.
{"formula": "KSnVSe4", "space_group": "Pm", "property": "effective masses", "method": {"name": "r²SCAN+rVV10 without spin–orbit coupling or phonons, as the bare bands' conductivity masses, averaged over each edge's carriers at 300 K", "program": "The DFT code and BoltzTraP2 26.3.1", "known_error": "We have no test on magnets, whose masses depend strongly on the functional."}, "notes": ["A carrier's mass is the harmonic mean over directions.", "The distance to the next band is the least at one k-point, among the states within 0.1 eV of the edge.", "The moments are held in their order, which a real crystal may have lost at 300 K. Another order, even of nearly the same energy, can halve or double a heavy mass.", "Values are capped at 50 mₑ. A heavier mass is only rough, and the interpolation's noise can make it far too light.", "The remaining notes are on the crystal's structure and ground state.", "Without a U, the gap in r²SCAN+rVV10 of a compound with moments on an open d shell can be several times too narrow.", "r²SCAN+rVV10 can choose the wrong magnetic order, or give one to a crystal that really has none."], "caution": "Some of these results are doubtful; see the notes after them.", "structure": {"cell": {"a": 6.624, "b": 3.772, "c": 8.145, "beta": 106.6}, "sites": [["K", "1a", 0, 0, 0], ["Sn", "1b", 0.3414, 0.5, 0.4947], ["V", "1a", 0.8431, 0, 0.4924], ["Se", "1a", 0.2295, 0, 0.6878], ["Se", "1a", 0.4566, 0, 0.3013], ["Se", "1b", 0.7525, 0.5, 0.6766], ["Se", "1b", 0.9315, 0.5, 0.3072]], "relaxed_in": "r²SCAN+rVV10", "starting_structure": "a calculated one, made by putting other elements into a structure from the Materials Project or the Crystallography Open Database and relaxing it with the learned potential PET-OMat"}, "values": {"electron_mass_mₑ": 1.1, "electron_masses_by_direction_mₑ": {"along b": 0.41, "along c": 6.9, "normal to the bc plane": "over 50"}, "electron_density_of_states_mass_mₑ": 3.4, "effective_density_of_conduction_states_at_300_K_per_cm3": 1.6e+20, "distance_to_the_next_conduction_band_of_its_spin_eV": 0.42, "hole_mass_mₑ": 0.96, "hole_masses_by_direction_mₑ": {"along b": 0.46, "along a": 1.1, "normal to the ab plane": "over 50"}, "hole_density_of_states_mass_mₑ": 3.0, "effective_density_of_valence_states_at_300_K_per_cm3": 1.3e+20, "distance_to_the_next_valence_band_of_its_spin_eV": 0.02}, "ground_state": {"method": "r²SCAN+rVV10", "program": "dft", "energy_above_hull_meV_per_atom": 17, "magnetic_order": "antiferromagnetic"}, "notes_on_the_results": {"notes": ["Electrons: 0.41 mₑ along b, 6.90 along c and 59 normal to the bc plane, with a harmonic mean of 1.14. Their density-of-states mass, with all bands and valleys, is 3.41 mₑ. At the edge's own wavevector, the next band of its spin lies 0.50 eV higher. Among the states within 0.1 eV of the edge, that vertical distance falls to about 0.42 eV.", "Holes: 0.46 mₑ along b, 1.05 along a and 64 normal to the ab plane, with a harmonic mean of 0.96. Their density-of-states mass, with all bands and valleys, is 2.98 mₑ. At the edge's own wavevector, the next band of its spin lies 0.18 eV lower. Among the states within 0.1 eV of the edge, that vertical distance falls to about 0.02 eV.", "The gap of these bands, 0.46 eV, is well under HSE06's, 1.19, but HSE06 can overstate the gaps of such compounds, so either may be the nearer.", "The real crystal may be a metal, without these band edges.", "The magnetic cell is twice as large as the crystal's primitive cell. That folds the bands, so the next band can be the same one, brought from another wavevector."]}, "run_times": {"this_property": ["r²SCAN+rVV10 single point with band energies, 7 runs (14 atoms, 100 k-points, spin-polarised): from 33 s (bands at 1 k-point) to 3.6 min (bands at 279 k-points) on 16 vCPUs (Intel Xeon), summing to 15 min.", "BoltzTraP2, band interpolation and Boltzmann transport (14 atoms, 10 bands, 791 irreducible k-points): 24 s on 4 vCPUs (Intel Xeon).", "Together these used 4.0 vCPU-hours."]}}